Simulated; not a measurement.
{"formula": "KAg2TaSe4", "space_group": "Ama2", "property": "relaxed structure and formation energy", "method": {"name": "r²SCAN+rVV10", "program": "dft", "known_error": "On compounds with a large volume per atom in our tests, it missed measured formation enthalpies by 0.06 eV per atom and volumes by 1.7% on average. Its competing phases and elements may have used any of our builds. Put on one zero, their energies agreed within 0.13 meV per atom in nine of ten, but about one magnetic run in fifty ended in another state."}, "notes": ["The values with spin–orbit coupling rest on a further run, with no atom moved. All the others leave it out.", "The hull is built from a list of measured and predicted phases of these elements, in the same method. Most of those were relaxed by a learned potential and then loosely by DFT, which in a few left the potential's cell as it was.", "In our tests the cohesive energies of 22 transition metals missed by 0.4 eV per atom on average, and a compound carries its elements' errors in proportion.", "A label such as Ag1 counts that element's sites, in the structure's order.", "The formation energy is relative to bcc K, fcc Ag, bcc Ta and trigonal Se.", "Our list of phases has no other structure of this formula, so none was compared.", "r²SCAN+rVV10 puts Cu's and Ag's filled d levels too high, so such a compound's gap is typically 0.6 to 1.1 eV too narrow, and can close."], "caution": "Some of these results are doubtful; see the notes after them.", "structure": {"cell": {"a": 7.849, "b": 19.693, "c": 6.033}, "sites": [["K", "4b", 0.25, 0.1855, 0], ["Ag", "4a", 0, 0, 0.2824], ["Ag", "4b", 0.25, 0.3803, 0.2242], ["Ta", "4b", 0.25, 0.3839, 0.7231], ["Se", "4b", 0.25, 0.2808, 0.51], ["Se", "4b", 0.25, 0.4861, 0.4876], ["Se", "8c", -0.008, 0.3785, 0.949]], "relaxed_in": "r²SCAN+rVV10", "before_relaxation": {"source": "a calculated one from the Materials Project", "space_group": "Ama2", "cell": {"a": 8.376, "b": 19.909, "c": 6.164}, "sites": [["K", "4b", 0.25, 0.1842, 0], ["Ag", "4a", 0, 0, 0.2642], ["Ag", "4b", 0.25, 0.3854, 0.2277], ["Ta", "4b", 0.25, 0.3873, 0.7279], ["Se", "4b", 0.25, 0.2856, 0.5128], ["Se", "4b", 0.25, 0.49, 0.4969], ["Se", "8c", 0.0064, 0.3806, 0.9505]]}}, "values": {"formation_energy_eV_per_atom": -0.731, "energy_above_hull_meV_per_atom": 18, "cohesive_energy_eV_per_atom": 4.03, "band_gap_eV": 1.87, "gap_is_direct": false, "least_direct_gap_eV": 1.88, "density_g_per_cm3": 5.35, "volume_Å3_per_atom": 29.14, "magnetic_order": "none", "formation_energy_with_spin_orbit_eV_per_atom": -0.729, "band_gap_with_spin_orbit_eV": 1.85, "least_direct_gap_with_spin_orbit_eV": 1.86, "dimensions_of_bonding": 3, "is_polar": true, "nearest_neighbours_Å": {"Ta–Se": 2.4, "Ag–Se": 2.6, "K–Se": 3.5}, "neighbours": {"K": "9 Se at 3.50 to 4.03 Å [2 more Se at 4.32 Å]", "Ag1 and Ag2": "4 Se at 2.60 to 2.66 Å and 2 Ta at 3.01 to 3.03 Å [AgSe₄, with angles of 96 to 134°]", "Ta": "4 Se (1 at 2.40, 2 at 2.44 and 1 at 2.46 Å) and 4 Ag (1 at 3.01, 1 at 3.02 and 2 at 3.03 Å) [TaSe₄ tetrahedron, angles 105 to 112°]", "Se1": "1 Ta at 2.40 Å, 1 Ag at 2.61 Å (Ta–Se–Ag 74°) and 4 K (1 at 3.50, 1 at 3.60 and 2 at 3.98 Å)", "Se2": "1 Ta at 2.46 Å, 3 Ag (1 at 2.62 and 2 at 2.66 Å) and 1 K at 3.93 Å", "Se3": "1 Ta at 2.44 Å, 2 Ag at 2.60 and 2.62 Å and 2 K at 3.54 and 4.03 Å"}, "shortest_distances_of_other_pairs_Å": {"Ag–Ag": 3.92}, "lowest_mixture_of_other_formulas": [{"formula": "K3Ag3Ta2Se8", "space_group": "C2/c", "share_of_atoms": 0.667, "formation_energy_eV_per_atom": -0.904, "structure_is_from": "the Materials Project"}, {"formula": "Ag2Se", "space_group": "P2_12_12_1", "share_of_atoms": 0.188, "formation_energy_eV_per_atom": -0.125, "structure_is_from": "the Materials Project"}, {"formula": "TaSe3", "space_group": "P2_1/m", "share_of_atoms": 0.083, "formation_energy_eV_per_atom": -0.762, "structure_is_from": "the Materials Project"}, {"formula": "TaSe2", "space_group": "P6_3/mmc", "share_of_atoms": 0.062, "formation_energy_eV_per_atom": -0.938, "structure_is_from": "the Materials Project"}], "energy_above_that_mixture_meV_per_atom": 18}, "notes_on_the_results": {"notes": ["DFT reaches this structure both by itself and after a learned potential has taken the relaxation's first steps. No distortion of lower symmetry was looked for, except any that an order of spins or orbitals brings, so the crystal may be unstable against one.", "In a separate calculation of its elastic constants at 0 K, a strain lowered the structure's energy, so it came out mechanically unstable. These values are for it undistorted.", "Through its 4 Se, Ag1 shares edges with 2 Ta, and corners with 6 Ag (Ag–Se–Ag 95 to 119°). Through its 4 Se, Ag2 shares edges with 2 Ta, and corners with 4 Ag (Ag–Se–Ag 102 to 119°). Through its 4 Se, Ta shares edges with 4 Ag. That count leaves out K.", "No moments survive from a start with parallel spins.", "The band gap is indirect, from the zone-boundary point k = (0, 0.5, 0.5) to a point near k = (0, 0, 0.44). At their nearest, the two edges' k-points lie 0.17 Å⁻¹ apart. The least direct gap lies at the zone-boundary point k = (0, 0.5, 0.5). Here k is in the reciprocal axes of the conventional cell."]}, "run_times": {"relaxation_and_ground_state": ["r²SCAN+rVV10 single point, 3 runs (16 atoms): from 27 s (20 k-points) to 53 s (24 k-points, spin-polarised) on 4 vCPUs (AMD EPYC), summing to 2.2 min.", "r²SCAN+rVV10 single point (16 atoms, 96 k-points): 16 s on 16 vCPUs (AMD EPYC).", "r²SCAN+rVV10 relaxation, 3 runs (16 atoms): from 17 s (20 k-points, 6 steps) to 21 s (20 k-points, 2 steps) on 16 vCPUs, summing to 58 s.", "r²SCAN+rVV10 single point with band energies, 2 runs (16 atoms, 24 k-points): 19 s (bands at 27 k-points) and 25 s (bands at 50 k-points) on 16 vCPUs (AMD EPYC).", "r²SCAN+rVV10+SOC single point with band energies (16 atoms, 20 k-points, bands at 10 k-points): 36 s on 16 vCPUs (AMD EPYC).", "Together these used 50 vCPU-minutes."]}}